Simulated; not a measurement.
{"case": "O as an interstitial at the interface of NiSi₀.₅Ge₀.₅(010) on Si₀.₅Ge₀.₅(001)", "method": "The results below are calculated by density functional theory, and not measured. Each follows the name of its functional. The learned potential PET-MAD relaxed 343 starting structures. From its lowest, the roomiest holes and displacements of the best, r²SCAN in our DFT code (PAW, 500 eV, Gaussian smearing of 0.1 eV) relaxed 29 to 0.02 eV/Å on a shifted 3×3 k-mesh, and gave the listed sites' values on 5×5. The slab has a dipole correction. Its two ends are held, at the distance that PET-MAD's relaxation or else the clean cell gave, unless r²SCAN's stress across it was over 0.3 GPa and so reset that. HSE06, also in our DFT code, ran on the whole cell at r²SCAN's structures. Its value is its difference from r²SCAN on 3×3, added to r²SCAN's. Taking that on 2×2 instead moves the energies and shifts that are given by up to 0.05 eV. For 3 of HSE06's sites our DFT code warned that a state with a gap or unpaired electrons might lie lower, which wasn't pursued. Band edges are the bulk crystal's in the same functional, placed in the cell by the potential at its atoms. For the lower density, only each region's lowest site, and any undistorted rival of a distorted one, were relaxed again by r²SCAN in a wider cell, with spin where they had it and values on 3×3. The meshes leave a change of under about 0.03 eV between the densities unresolved. A site has spin only where a moment is given. Nothing has spin–orbit coupling.", "check_against_measurements": "This method failed its check against measurements: r²SCAN missed 14 segregation and partition energies at silicides and germanides by 0.46 eV (root mean square), against 0.28 eV for guessing zero, though nearly all of those rest on one study each and about half weren't at equilibrium. Its shifts at the lowest site missed 22 measured changes in the effective barrier, mostly at unknown densities of dopant, by 0.26 eV, against 0.29 eV for guessing no change, and had the right sign for only 11 of the 15 that were 0.1 eV or more. No measurement tested the segregation energy from the semiconductor's interior, which site is lowest, the barriers themselves, or any value in HSE06 or at the lower density.", "numerical_checks": "In 24 cases at contacts, r²SCAN single points in VASP came within 0.08 eV of our DFT code's for one segregation energy each and any shift, and a finer k-mesh moved those by up to 0.04 eV. A longer search found no lower site for that energy but for a form of Se in Si that only a dense sheet can take. A slab thinner by a fifth moved four dopants' energies at one contact by up to 0.07 eV from the semiconductor's interior and 0.13 eV from the metal's.", "limits": "This is one ordered interface at 0 K, with one dopant atom in each cell. It has no steps, dislocations, vacancies, clusters or second phases, which can dominate a real sample, and nothing tests whether so much of the dopant would dissolve.", "interface": "Calculated figures here are r²SCAN's, unless another method is named. NiSi₀.₅Ge₀.₅ (MnP type, with a = 5.21, b = 3.38 and c = 5.72 Å before straining) is laid with its (010) face on Si₀.₅Ge₀.₅(001), and its [1 0 0] direction along the semiconductor's [1 0 0]. The semiconductor has r²SCAN's own lattice, and the contact is strained to fit it, by +6.4% along that direction and −3.0% across it. This orientation was picked because it fits a small cell, and needn't be the one in which a real film grows. The SiGe is an ordered stand-in for the random alloy, in which every atom has two Si and two Ge neighbours. The contact's Si and Ge are ordered too. The Si₀.₅Ge₀.₅ ends in a plane of 2 Ge and 2 Si. The next plane has 2 Si, and the one over it 4 Ni, 2 Si and 2 Ge. At the interface, 2 Si lie off the contact's own sites, and are counted with it. The bonds from the semiconductor to the contact, up to 1.2 times the sum of the covalent radii, are 4 Si–Ni of 2.39 to 2.43 Å, 2 Ge–Si of 2.46 Å, 2 Ge–Ni of 2.46 Å and 2 Si–Si of 2.36 to 2.37 Å. The slab has 29 Å of the semiconductor under 16 Å of the contact. The contact's far face is held on the strained crystal's sites, and is bare. Hydrogen closes every bond of the semiconductor's far face. The learned potential PET-MAD searched over where each crystal ends and how the two lie, with single atoms of Ni and Si added or removed, and r²SCAN relaxed 10 of its lowest structures. The lowest of those was taken. Short anneals with that potential then found no lower arrangement of the same atoms. The search may have missed a lower structure, and kept only abrupt ones, so any mixing or further reaction of the two crystals is left out. The structure wasn't compared with a measured one.", "definitions": "The segregation energy is that of the cell with O on the lowest site found at the interface, less that with it on the lowest found in one side's interior, both as an interstitial. It is negative where the dopant prefers the interface, which reaches from about 3.8 Å under the boundary to 4.1 Å over it. The boundary is the height at which Si₀.₅Ge₀.₅, below, meets NiSi₀.₅Ge₀.₅. The energies in sites count from that lowest site at the interface. Every cell is neutral and has one dopant, so in an interior too the dopants form a sheet. Its carriers can pass to the other side, 1 to 2 nm away, so that reference isn't a bulk crystal's at a set Fermi level. The shift is the doped cell's barrier for electrons less the clean cell's, from the electrostatic potential at the deep atoms of each side, so that it includes any band bending in the first 1 to 2 nm. The barrier for holes changes by as much the other way. A barrier lies between the Fermi level and a band edge of bulk Si₀.₅Ge₀.₅, and is negative where the Fermi level is in that band. O was also tried in place of Ge, Ni or Si, with DFT only where the potential put that near the lowest. Sites that replace different atoms are compared at the chemical potentials that the crystals Si, Ge and Ni₂SiGe set.", "warnings": ["Some of these results are doubtful; see the notes after them."], "dopant_density_in_1e14_per_cm2": 1.62, "segregation_energy_eV": {"from the interior of Si₀.₅Ge₀.₅": {"r2SCAN": -0.38, "HSE06": -0.35}, "from the interior of NiSi₀.₅Ge₀.₅": {"r2SCAN": -2.77, "HSE06": -3.02}}, "electron_barrier_shift_eV": {"r2SCAN": 0.03, "HSE06": 0.04}, "lowest_site_at_the_interface": {"relaxed_in": "r2SCAN", "place": "the interface", "sort": "as an interstitial", "height_over_the_boundary_A": -1.3, "neighbours": "2 Si at 1.64 Å"}, "partition_energy_eV": {"inside NiSi₀.₅Ge₀.₅ less inside Si₀.₅Ge₀.₅": {"r2SCAN": 2.39, "HSE06": 2.67}}, "barriers_eV": {"r2SCAN": {"clean": {"for electrons": 0.54, "for holes": 0.06}, "doped": {"for electrons": 0.57, "for holes": 0.03}}, "HSE06": {"clean": {"for electrons": 0.73, "for holes": 0.19}, "doped": {"for electrons": 0.77, "for holes": 0.15}}}, "at_a_lower_density_in_r2SCAN": {"dopant_density_in_1e14_per_cm2": 0.81, "segregation_energy_eV": {"from the interior of Si₀.₅Ge₀.₅": -0.33, "from the interior of NiSi₀.₅Ge₀.₅": -2.77}, "electron_barrier_shift_eV": 0.01, "neighbours_at_the_interface": "2 Si at 1.64 Å"}, "over_all_sorts_of_site_in_r2SCAN": {"lowest_sort": {"at the interface": "as an interstitial", "inside Si₀.₅Ge₀.₅": "as an interstitial", "inside NiSi₀.₅Ge₀.₅": "in place of Ni"}, "segregation_energy_eV": {"from the interior of Si₀.₅Ge₀.₅": -0.38, "from the interior of NiSi₀.₅Ge₀.₅": -1.4}, "electron_barrier_shift_eV": 0.03}, "sites": [{"relaxed_in": "r2SCAN", "place": "the interior of Si₀.₅Ge₀.₅", "sort": "as an interstitial", "height_over_the_boundary_A": -16.7, "neighbours": "2 Si at 1.62 Å", "counts_as_the_interface": false, "energy_eV": {"r2SCAN": 0.38}}, {"relaxed_in": "r2SCAN", "place": "the interior of Si₀.₅Ge₀.₅", "sort": "as an interstitial", "height_over_the_boundary_A": -16.0, "neighbours": "2 Si at 1.62 Å", "counts_as_the_interface": false, "energy_eV": {"r2SCAN": 0.38, "HSE06": 0.35}}, {"relaxed_in": "r2SCAN", "place": "the interface", "sort": "as an interstitial", "height_over_the_boundary_A": -4.4, "neighbours": "2 Si at 1.63 Å", "counts_as_the_interface": true, "energy_eV": {"r2SCAN": 0.48}, "electron_barrier_shift_eV": {"r2SCAN": 0.06}}, {"relaxed_in": "r2SCAN", "place": "the interface", "sort": "as an interstitial", "height_over_the_boundary_A": -2.7, "neighbours": "2 Si at 1.63 Å", "counts_as_the_interface": true, "energy_eV": {"r2SCAN": 0.29}, "electron_barrier_shift_eV": {"r2SCAN": 0.03}}, {"relaxed_in": "r2SCAN", "place": "the interface", "sort": "as an interstitial", "height_over_the_boundary_A": -1.3, "neighbours": "2 Si at 1.64 Å", "counts_as_the_interface": true, "energy_eV": {"r2SCAN": 0.0, "HSE06": 0.0}, "electron_barrier_shift_eV": {"r2SCAN": 0.03, "HSE06": 0.04}}, {"relaxed_in": "r2SCAN", "place": "the interface", "sort": "as an interstitial", "height_over_the_boundary_A": 0.4, "neighbours": "2 Si at 1.70 to 1.74 Å and 1 Ge at 1.95 Å", "counts_as_the_interface": true, "energy_eV": {"r2SCAN": 0.78}, "electron_barrier_shift_eV": {"r2SCAN": -0.09}}, {"relaxed_in": "r2SCAN", "place": "the interior of NiSi₀.₅Ge₀.₅", "sort": "as an interstitial", "height_over_the_boundary_A": 6.5, "neighbours": "1 Si at 1.64 Å and 3 Ni at 1.95 to 2.05 Å", "counts_as_the_interface": false, "energy_eV": {"r2SCAN": 2.77, "HSE06": 3.02}}, {"relaxed_in": "r2SCAN", "place": "the interior of NiSi₀.₅Ge₀.₅", "sort": "as an interstitial", "height_over_the_boundary_A": 7.2, "neighbours": "2 Si at 1.68 to 1.71 Å and 1 Ni at 1.87 Å", "counts_as_the_interface": false, "energy_eV": {"r2SCAN": 2.85}}, {"relaxed_in": "r2SCAN", "place": "the interior of NiSi₀.₅Ge₀.₅", "sort": "in place of Ni", "height_over_the_boundary_A": 8.3, "neighbours": "3 Si at 1.76 to 1.81 Å", "replaces_atom": 131, "moved_off_that_site_A": 1.1, "counts_as_the_interface": false, "energy_eV": {"r2SCAN": 1.4}}], "change_in_an_electrons_potential_energy": {"about": "In r²SCAN, with the dopant on that lowest site: the median over the other atoms in slices of 4 Å, against the deep atoms of Si₀.₅Ge₀.₅.", "height_over_the_boundary_A": [-29, -25, -22, -19, -14, -10, -6, -2, 2, 6, 10, 14, 16], "eV": [0.0, 0.0, 0.0, 0.0, 0.0, 0.0, -0.01, -0.03, -0.02, -0.03, -0.03, -0.03, -0.03]}, "structures": {"about": "Cartesian positions in Å, both relaxed in r²SCAN. The doped one has the lowest site at the interface, and began from PET-MAD's relaxed structure. Atoms count from 1.", "cell": [[5.5488, 5.5488, 0.0], [-5.5488, 5.5488, 0.0], [0.0, 0.0, 60.2938]], "boundary_z": 37.36, "held_atoms": [1, 2, 3, 5, 17, 18, 19, 21, 33, 34, 35, 36, 37, 38, 39, 40, 147, 148, 149, 150, 151, 152, 153, 154, 171, 172, 173, 174, 175, 176, 177, 178], "clean": ["Si -1.590 3.885 7.855", "Ge 1.138 6.714 7.809", "Si -0.009 8.303 9.163", "Si -1.347 6.919 10.535", "Ge -2.717 5.565 9.111", "Ge -4.166 4.169 10.511", "Si -0.037 11.057 11.913", "Si -1.368 9.674 13.301", "Ge -2.756 8.297 11.906", "Ge 1.344 1.359 13.294", "Si -0.036 2.744 14.689", "Si 4.181 6.907 16.076", "Ge 2.797 5.523 14.682", "Ge 1.349 4.136 16.073", "Si -0.036 5.521 17.464", "Ge -2.752 2.748 17.463", "Si -1.590 9.435 7.854", "Ge 1.139 1.164 7.810", "Si -0.009 2.753 9.164", "Si -1.348 1.370 10.536", "Ge 2.831 5.565 9.110", "Ge 1.383 4.169 10.510", "Si -0.037 5.508 11.912", "Si -1.368 4.126 13.301", "Ge 2.793 8.297 11.907", "Ge 1.344 6.908 13.294", "Si -0.036 8.292 14.689", "Si -1.368 6.907 16.076", "Ge -2.752 5.523 14.682", "Ge 1.349 9.684 16.073", "Si 5.512 5.521 17.464", "Ge -2.752 8.297 17.463", "H -2.657 2.882 7.624", "H -1.137 4.275 6.495", "H 0.102 5.608 7.579", "H 1.543 7.179 6.412", "H -2.655 8.431 7.624", "H -1.137 9.824 6.493", "H -5.445 5.607 7.578", "H 1.546 1.631 6.413", "Si -1.367 4.136 18.853", "Ge 1.347 6.911 18.852", "Si -0.037 8.299 20.242", "Si -1.368 6.912 21.629", "Ge -2.753 5.524 20.241", "Ge 1.348 9.687 21.631", "Si 5.511 5.527 23.019", "Si -1.368 9.689 24.408", "Ge -2.752 8.299 23.020", "Ge 1.347 1.365 24.409", "Si -0.036 2.755 25.797", "Si -1.370 1.367 27.179", "Ge 2.793 5.524 25.797", "Ge 1.348 4.139 27.194", "Si -0.043 5.535 28.571", "Ge -2.749 2.747 28.579", "Si -1.367 9.684 18.853", "Ge 1.347 1.362 18.852", "Si -0.037 2.750 20.242", "Si -1.368 1.363 21.629", "Ge 2.796 5.524 20.241", "Ge 1.348 4.138 21.631", "Si -0.038 5.527 23.019", "Si -1.368 4.140 24.408", "Ge -2.752 2.750 23.020", "Ge 1.347 6.914 24.409", "Si -0.036 8.304 25.797", "Si -1.370 6.916 27.179", "Ge -2.756 5.525 25.797", "Ge 1.348 9.688 27.194", "Si 5.505 5.535 28.571", "Ge -2.749 8.296 28.579", "Si -1.367 4.146 29.961", "Ge 1.342 6.914 29.967", "Si -0.027 8.324 31.353", "Si -1.376 6.922 32.689", "Ge -2.772 5.510 31.353", "Ge 1.355 9.680 32.797", "Si 5.473 5.579 34.106", "Si -1.346 9.719 35.506", "Ge -2.712 8.254 34.162", "Ge 1.330 1.344 35.553", "Ge 2.514 5.207 36.939", "Si -1.367 9.695 29.961", "Ge 1.342 1.365 29.967", "Si -0.027 2.775 31.354", "Si -1.376 1.373 32.690", "Ge 2.777 5.510 31.353", "Ge 1.355 4.131 32.797", "Si -0.076 5.579 34.106", "Si -1.345 4.170 35.506", "Ge -2.712 2.705 34.162", "Ge 1.329 6.893 35.553", "Si 0.126 8.510 36.950", "Ge -3.035 5.207 36.939", "Ni 1.538 3.788 38.689", "Ni -1.284 6.700 40.695", "Ni 1.530 6.017 40.665", "Ni -1.062 8.659 39.070", "Si -2.990 7.413 39.230", "Ge 3.211 4.427 40.534", "Si 0.555 8.156 40.624", "Ge -0.123 5.308 39.091", "Ni 1.555 3.832 42.319", "Ni -1.299 6.717 43.904", "Ni 1.560 6.010 43.958", "Ni -1.167 8.699 42.245", "Si -2.988 7.287 42.316", "Ge 3.292 4.428 43.939", "Si 0.515 8.112 43.940", "Ge -0.180 5.383 42.304", "Ni 1.538 9.337 38.689", "Ni 4.265 6.700 40.695", "Ni -4.019 6.016 40.665", "Ni -1.062 3.110 39.070", "Si 2.559 7.413 39.230", "Ge -2.337 4.427 40.534", "Si 0.555 2.607 40.624", "Ge -0.123 10.857 39.092", "Ni 1.555 9.380 42.319", "Ni 4.250 6.717 43.904", "Ni -3.989 6.010 43.958", "Ni -1.167 3.150 42.245", "Si 2.561 7.287 42.317", "Ge -2.257 4.428 43.939", "Si 0.515 2.564 43.940", "Ge 5.369 5.383 42.304", "Si 0.126 2.961 36.950", "Si -1.284 6.764 37.699", "Si 4.265 6.764 37.699", "Ni 1.523 3.834 45.580", "Ni -1.302 6.710 47.252", "Ni 1.559 6.010 47.202", "Ni -1.153 8.676 45.592", "Si -2.967 7.288 45.583", "Ge 3.282 4.439 47.228", "Si 0.526 8.109 47.226", "Ge -0.205 5.415 45.582", "Ni 1.542 3.829 48.861", "Ni -1.299 6.710 50.478", "Ni 1.558 6.006 50.496", "Ni -1.157 8.685 48.873", "Si -2.993 7.278 48.860", "Ge 3.280 4.440 50.534", "Si 0.532 8.105 50.523", "Ge -0.179 5.393 48.862", "Ni 1.543 3.827 52.151", "Ni -1.289 6.707 53.794", "Ni 1.575 6.005 53.794", "Ni -1.142 8.674 52.151", "Si -2.969 7.275 52.151", "Ge 3.293 4.431 53.794", "Si 0.537 8.106 53.794", "Ge -0.176 5.402 52.151", "Ni 1.523 9.382 45.580", "Ni 4.247 6.710 47.252", "Ni -3.990 6.010 47.202", "Ni -1.153 3.127 45.592", "Si 2.582 7.288 45.583", "Ge -2.267 4.439 47.228", "Si 0.526 2.560 47.226", "Ge 5.344 5.415 45.582", "Ni 1.542 9.377 48.861", "Ni 4.250 6.710 50.478", "Ni -3.991 6.006 50.496", "Ni -1.157 3.136 48.873", "Si 2.555 7.278 48.860", "Ge -2.269 4.440 50.534", "Si 0.532 2.556 50.523", "Ge 5.370 5.393 48.862", "Ni 1.543 9.376 52.151", "Ni 4.260 6.707 53.794", "Ni -3.974 6.005 53.794", "Ni -1.142 3.126 52.151", "Si 2.580 7.275 52.151", "Ge -2.255 4.431 53.794", "Si 0.537 2.557 53.794", "Ge 5.373 5.402 52.151"], "doped": ["Si -1.590 3.885 7.748", "Ge 1.138 6.714 7.702", "Si -0.009 8.303 9.056", "Si -1.354 6.927 10.429", "Ge -2.717 5.565 9.004", "Ge -4.174 4.178 10.404", "Si -0.046 11.069 11.806", "Si -1.383 9.692 13.194", "Ge -2.764 8.308 11.800", "Ge 1.329 1.378 13.187", "Si -0.052 2.765 14.584", "Si 4.159 6.935 15.971", "Ge 2.782 5.544 14.576", "Ge 1.327 4.164 15.968", "Si -0.059 5.554 17.358", "Ge -2.775 2.780 17.358", "Si -1.590 9.435 7.747", "Ge 1.139 1.164 7.703", "Si -0.009 2.753 9.057", "Si -1.355 1.378 10.429", "Ge 2.831 5.565 9.003", "Ge 1.375 4.178 10.403", "Si -0.045 5.520 11.806", "Si -1.382 4.143 13.195", "Ge 2.785 8.308 11.800", "Ge 1.330 6.926 13.188", "Si -0.052 8.314 14.583", "Si -1.390 6.935 15.970", "Ge -2.768 5.544 14.576", "Ge 1.327 9.713 15.967", "Si 5.490 5.553 17.360", "Ge -2.774 8.328 17.358", "H -2.657 2.882 7.517", "H -1.137 4.275 6.388", "H 0.102 5.608 7.472", "H 1.543 7.179 6.305", "H -2.655 8.431 7.517", "H -1.137 9.824 6.386", "H -5.445 5.607 7.471", "H 1.546 1.631 6.306", "Si -1.397 4.174 18.746", "Ge 1.318 6.950 18.747", "Si -0.066 8.340 20.139", "Si -1.404 6.959 21.528", "Ge -2.782 5.565 20.137", "Ge 1.313 9.735 21.528", "Si 5.473 5.582 22.911", "Si -1.412 9.752 24.298", "Ge -2.790 8.351 22.915", "Ge 1.301 1.424 24.305", "Si -0.080 2.815 25.701", "Si -1.416 1.430 27.087", "Ge 2.753 5.584 25.699", "Ge 1.299 4.207 27.096", "Si -0.098 5.627 28.450", "Ge -2.805 2.817 28.474", "Si -1.396 9.722 18.749", "Ge 1.319 1.401 18.748", "Si -0.067 2.793 20.136", "Si -1.405 1.414 21.522", "Ge 2.766 5.566 20.136", "Ge 1.311 4.187 21.527", "Si -0.074 5.577 22.919", "Si -1.411 4.197 24.309", "Ge -2.788 2.802 22.918", "Ge 1.306 6.971 24.308", "Si -0.081 8.375 25.684", "Si -1.423 6.999 27.063", "Ge -2.802 5.588 25.694", "Ge 1.295 9.756 27.090", "Si 5.461 5.600 28.484", "Ge -2.797 8.365 28.485", "Si -1.432 4.250 29.826", "Ge 1.280 6.992 29.867", "Si -0.084 8.390 31.274", "Si -1.416 6.979 32.629", "Ge -2.817 5.572 31.280", "Ge 1.272 9.766 32.726", "Si 5.388 5.784 33.908", "Si -1.498 9.945 35.233", "Ge -2.801 8.312 34.051", "Ge 1.276 1.386 35.484", "Ge 2.529 5.144 36.923", "Si -1.421 9.764 29.876", "Ge 1.298 1.435 29.881", "Si -0.085 2.900 31.198", "Si -1.465 1.549 32.522", "Ge 2.717 5.593 31.254", "Ge 1.281 4.206 32.690", "Si -0.122 5.622 34.065", "Si -1.390 4.195 35.457", "Ge -2.796 2.770 34.103", "Ge 1.391 6.798 35.527", "Si 0.394 8.320 37.104", "Ge -3.069 5.237 36.900", "Ni 1.507 3.767 38.675", "Ni -1.273 6.680 40.704", "Ni 1.543 5.975 40.648", "Ni -1.003 8.622 39.074", "Si -2.972 7.416 39.226", "Ge 3.236 4.394 40.509", "Si 0.586 8.116 40.650", "Ge -0.144 5.291 39.076", "Ni 1.572 3.810 42.299", "Ni -1.284 6.694 43.900", "Ni 1.577 5.990 43.956", "Ni -1.150 8.680 42.245", "Si -2.973 7.268 42.311", "Ge 3.303 4.408 43.932", "Si 0.527 8.089 43.938", "Ge -0.162 5.358 42.302", "Ni 1.622 9.309 38.754", "Ni 4.300 6.663 40.676", "Ni -3.996 5.997 40.663", "Ni -1.070 3.079 39.043", "Si 2.585 7.346 39.212", "Ge -2.300 4.407 40.553", "Si 0.562 2.589 40.600", "Ge -0.074 10.826 39.065", "Ni 1.575 9.356 42.328", "Ni 4.267 6.698 43.902", "Ni -3.972 5.991 43.952", "Ni -1.146 3.120 42.242", "Si 2.584 7.254 42.301", "Ge -2.237 4.406 43.937", "Si 0.534 2.549 43.935", "Ge 5.388 5.361 42.301", "Si 0.077 2.976 36.911", "Si -1.294 6.751 37.673", "Si 4.287 6.719 37.670", "Ni 1.538 3.818 45.584", "Ni -1.291 6.699 47.249", "Ni 1.569 5.999 47.203", "Ni -1.143 8.660 45.587", "Si -2.956 7.271 45.578", "Ge 3.294 4.427 47.224", "Si 0.535 8.099 47.223", "Ge -0.191 5.399 45.582", "Ni 1.549 3.820 48.858", "Ni -1.295 6.705 50.477", "Ni 1.562 6.002 50.496", "Ni -1.150 8.677 48.872", "Si -2.986 7.269 48.857", "Ge 3.284 4.435 50.531", "Si 0.536 8.101 50.523", "Ge -0.172 5.386 48.862", "Ni 1.543 3.827 52.151", "Ni -1.289 6.707 53.794", "Ni 1.575 6.005 53.794", "Ni -1.142 8.674 52.151", "Si -2.969 7.275 52.151", "Ge 3.293 4.431 53.794", "Si 0.537 8.106 53.794", "Ge -0.176 5.402 52.151", "Ni 1.534 9.366 45.570", "Ni 4.257 6.699 47.250", "Ni -3.981 5.998 47.199", "Ni -1.139 3.111 45.591", "Si 2.595 7.270 45.580", "Ge -2.259 4.426 47.222", "Si 0.536 2.547 47.227", "Ge 5.355 5.400 45.578", "Ni 1.548 9.370 48.859", "Ni 4.255 6.706 50.478", "Ni -3.986 6.002 50.497", "Ni -1.152 3.128 48.871", "Si 2.562 7.270 48.859", "Ge -2.265 4.435 50.531", "Si 0.536 2.553 50.522", "Ge 5.377 5.386 48.863", "Ni 1.543 9.376 52.151", "Ni 4.260 6.707 53.794", "Ni -3.974 6.005 53.794", "Ni -1.142 3.126 52.151", "Si 2.580 7.275 52.151", "Ge -2.255 4.431 53.794", "Si 0.537 2.557 53.794", "Ge 5.373 5.402 52.151", "O -0.156 9.380 35.986"]}, "notes_on_the_results": {"warnings": ["In r²SCAN the Fermi level of the doped cell lies at or past a band edge of Si₀.₅Ge₀.₅. Carriers then limit the shift, which depends on the method's gap and the slab's thickness.", "Inside NiSi₀.₅Ge₀.₅, r²SCAN puts O 1.37 eV lower in place of Ni, so the main value from there isn't counted from its lowest site."]}, "run_times": ["r²SCAN relaxation in our DFT code, 33 runs (178 to 179 atoms): 365 to 1,435 s each on 16 vCPUs (AMD EPYC, Intel Xeon).", "search of the dopant's sites with the learned potential PET-MAD (178 atoms): 850 s on 16 vCPUs (Intel Xeon).", "r²SCAN single point in our DFT code, 21 runs (2 to 179 atoms): 5 to 866 s each on 16 vCPUs (AMD EPYC).", "r²SCAN single point in our DFT code, 8 runs (179 to 357 atoms): 296 to 809 s each on 32 vCPUs (AMD EPYC).", "HSE06 single point in our DFT code, 4 runs (178 to 179 atoms): 525 to 842 s each on 60 vCPUs (Intel Xeon).", "HSE06 single point in our DFT code, 4 runs (178 to 179 atoms): 235 to 360 s each on 32 vCPUs (AMD EPYC).", "r²SCAN relaxation in our DFT code, 5 runs (356 to 357 atoms): 300 to 1,092 s each on 32 vCPUs (AMD EPYC).", "r²SCAN band edges of a bulk crystal in our DFT code, 2 runs (4 atoms): 8 to 9 s each on 16 vCPUs (AMD EPYC).", "HSE06 band edges of a bulk crystal in our DFT code (4 atoms): 20 s on 16 vCPUs (AMD EPYC)."]}